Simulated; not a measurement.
{"material": "amorphous Ti₂Y₂O₇ on Ge", "family": "amorphous insulators on silicon, germanium and other cubic channels", "design": {"channel": "Ge", "host": "Ti", "guest": "Y", "share": 0.5, "nitrogen": 0}, "what": "one cell of amorphous Ti₂Y₂O₇", "formula": "Ti18Y18O63", "method": "Quenched from the melt with the learned potential PET-MAD, which also gave the vibrations, and relaxed with its cell in r²SCAN (our DFT code). The gap with vibrations is from one snapshot, so its difference from the gap at rest is noisy. A gap is at Γ. It passes over one filled level for every 20 anions, and up to as many empty ones that are spread over fewer than ten atoms. The optical permittivity is from r²SCAN in VASP.", "check_against_measurements": {"summary": "This method failed its check, against internal photoemission from one group on 12 channels and photoemission from seven groups on silicon. Between channels, a change in the insulator's conduction edge over the channel's valence edge was 0.68 eV off (root mean square), where 0.5 was allowed and predicting no change gives 0.70. A change of insulator was 0.69 eV off for electrons, against 0.64, and 0.87 for holes, against 0.92. Without silica, both were about twice as far off as predicting no change. Against internal photoemission, the conduction edges of insulators other than silica lay 0.5 eV too low on silicon, on average, and 0.5 eV too high on germanium. Barriers for holes were 0.7 eV too high on average, and Al₂O₃'s and HfO₂'s on silicon 0.9 to 2.3 eV too high. Nine of the alloy channels weren't compared, SiGe among them. The channel's gap, which the barrier for electrons subtracts, is unchecked, as are the density, the permittivity and the bonds.", "properties": {}}, "caveats": ["By our own rule, a cell is partly crystallised if its cations' strongest Bragg peak is over half a perfect crystal's. Glassy ones have 0.15 to 0.4 of it, and some lie between.", "The hybrid's gaps of these glasses can miss those of real films by about 2 eV either way. Silica's is 9.9 eV against a measured 8.9 (Afanas'ev and Stesmans, 2000)."], "quench_ps": 13.8, "partly_crystallised": false, "density_g_cm3": 4.411, "optical_permittivity_zz": 4.347, "gap_ev": {"r2scan": 3.625, "hse06": 4.834, "dielectric_dependent_pbe0": 5.412, "dielectric_dependent_pbe0_with_vibrations": 5.051}, "cations": {"Ti": {"anions_around": 5.389, "median_bond_angstrom": 1.919}, "Y": {"anions_around": 6.944, "median_bond_angstrom": 2.321}}, "largest_force_left_ev_angstrom": 0.015, "structure_from_learned_potential": {"lattice_angstrom": [[11.132, 0.0, 0.0], [0.0, 11.132, 0.0], [0.0, 0.0, 11.132]], "sites_fractional": [["Y", 0.2398, 0.4093, 0.8998], ["Y", 0.497, 0.3201, 0.8023], ["O", 0.1392, 0.6147, 0.2848], ["Ti", 0.6871, 0.4861, 0.6285], ["Ti", 0.173, 0.6117, 0.1283], ["O", 0.1085, 0.843, 0.4671], ["Y", 0.1714, 0.1636, 0.3331], ["Ti", 0.947, 0.1451, 0.159], ["O", 0.0009, 0.7248, 0.6572], ["O", 0.3352, 0.2344, 0.9053], ["Y", 0.003, 0.108, 0.8406], ["O", 0.1655, 0.3556, 0.3383], ["O", 0.3512, 0.1847, 0.2054], ["Ti", 0.5092, 0.7122, 0.2497], ["O", 0.4431, 0.4547, 0.955], ["O", 0.592, 0.3258, 0.621], ["O", 0.0632, 0.4525, 0.6479], ["Y", 0.2792, 0.1052, 0.0383], ["O", 0.7602, 0.1819, 0.4752], ["O", 0.0599, 0.956, 0.9948], ["Ti", 0.3322, 0.6282, 0.6946], ["Y", 0.4466, 0.8692, 0.7613], ["O", 0.0759, 0.3015, 0.8636], ["O", 0.4259, 0.6784, 0.8413], ["O", 0.3662, 0.9641, 0.6129], ["O", 0.9354, 0.4966, 0.3998], ["O", 0.2999, 0.0103, 0.3883], ["O", 0.4107, 0.3746, 0.4149], ["Ti", 0.0399, 0.5836, 0.7387], ["O", 0.2284, 0.4589, 0.0986], ["Y", 0.0122, 0.4281, 0.2322], ["O", 0.8744, 0.9602, 0.2036], ["Ti", 0.789, 0.5595, 0.3515], ["O", 0.9601, 0.1315, 0.3275], ["Ti", 0.0218, 0.8859, 0.6012], ["Y", 0.3791, 0.3948, 0.2257], ["Y", 0.5932, 0.2971, 0.4175], ["Y", 0.0471, 0.6503, 0.4508], ["O", 0.0226, 0.5745, 0.0827], ["Ti", 0.7906, 0.0769, 0.3608], ["O", 0.8879, 0.0906, 0.0124], ["O", 0.3362, 0.4495, 0.7138], ["Y", 0.8439, 0.6034, 0.9967], ["Y", 0.6232, 0.7803, 0.5166], ["Ti", 0.7796, 0.8266, 0.2658], ["Y", 0.2533, 0.4021, 0.5226], ["O", 0.8081, 0.5045, 0.2008], ["O", 0.5057, 0.1188, 0.4512], ["O", 0.8144, 0.3985, 0.6621], ["O", 0.657, 0.6811, 0.3211], ["O", 0.9666, 0.2131, 0.667], ["O", 0.1727, 0.5995, 0.8304], ["O", 0.6175, 0.8707, 0.187], ["O", 0.501, 0.7093, 0.0725], ["O", 0.4036, 0.5975, 0.2601], ["O", 0.4645, 0.8238, 0.3687], ["Y", 0.3044, 0.8115, 0.4932], ["Ti", 0.6402, 0.8236, 0.0229], ["O", 0.688, 0.4728, 0.4513], ["O", 0.5836, 0.3731, 0.2235], ["Y", 0.1381, 0.8165, 0.8678], ["O", 0.6815, 0.4827, 0.0079], ["O", 0.7198, 0.9244, 0.3922], ["O", 0.3653, 0.9416, 0.1412], ["O", 0.6817, 0.7059, 0.9076], ["O", 0.1057, 0.1702, 0.1364], ["O", 0.6614, 0.2274, 0.0342], ["O", 0.081, 0.9606, 0.734], ["O", 0.8279, 0.0401, 0.7823], ["O", 0.2591, 0.7787, 0.7052], ["O", 0.3002, 0.9295, 0.9097], ["O", 0.8079, 0.7677, 0.1065], ["O", 0.5943, 0.5011, 0.7771], ["O", 0.4502, 0.704, 0.5997], ["O", 0.5186, 0.9018, 0.947], ["O", 0.8323, 0.2573, 0.854], ["O", 0.234, 0.74, 0.0415], ["Ti", 0.3755, 0.8339, 0.0257], ["Ti", 0.3601, 0.0905, 0.5158], ["O", 0.6125, 0.1543, 0.8081], ["O", 0.743, 0.9417, 0.9604], ["O", 0.7278, 0.6472, 0.6146], ["O", 0.2417, 0.2024, 0.528], ["Ti", 0.9025, 0.9085, 0.03], ["O", 0.8704, 0.9118, 0.5826], ["Ti", 0.7042, 0.3633, 0.1178], ["Ti", 0.9579, 0.3478, 0.7514], ["Y", 0.7872, 0.8458, 0.7621], ["Ti", 0.5429, 0.5754, 0.9145], ["O", 0.8768, 0.2931, 0.1539], ["O", 0.9309, 0.785, 0.9088], ["O", 0.6203, 0.8845, 0.6776], ["O", 0.6755, 0.1315, 0.2673], ["Ti", 0.734, 0.1348, 0.9186], ["O", 0.2307, 0.6094, 0.544], ["O", 0.8724, 0.7192, 0.3564], ["Y", 0.495, 0.0205, 0.2758], ["Y", 0.7561, 0.1924, 0.6647], ["O", 0.9295, 0.5206, 0.835]]}, "structure_after_r2scan": {"lattice_angstrom": [[11.001, -0.035, 0.456], [-0.035, 10.396, 0.294], [0.456, 0.294, 11.45]], "sites_fractional": [["Y", 0.2226, 0.4093, 0.9138], ["Y", 0.473, 0.2826, 0.7915], ["O", 0.1641, 0.6862, 0.2684], ["Ti", 0.6805, 0.4756, 0.659], ["Ti", 0.1482, 0.624, 0.1296], ["O", 0.0991, 0.914, 0.4621], ["Y", 0.1609, 0.1226, 0.3538], ["Ti", 0.9256, 0.145, 0.146], ["O", 0.9688, 0.7667, 0.6341], ["O", 0.308, 0.2251, 0.9281], ["Y", 0.0173, 0.11, 0.8315], ["O", 0.1795, 0.3452, 0.3198], ["O", 0.3325, 0.1475, 0.2145], ["Ti", 0.4965, 0.6879, 0.2576], ["O", 0.4304, 0.4364, 0.0069], ["O", 0.5887, 0.3303, 0.6271], ["O", 0.0717, 0.4485, 0.6328], ["Y", 0.253, 0.0689, 0.0527], ["O", 0.7438, 0.2227, 0.4649], ["O", 0.0784, 0.9593, 0.9786], ["Ti", 0.3732, 0.6305, 0.7309], ["Y", 0.4766, 0.9496, 0.7636], ["O", 0.0615, 0.3145, 0.856], ["O", 0.4508, 0.6678, 0.8585], ["O", 0.3999, 0.1254, 0.6795], ["O", 0.9525, 0.5212, 0.3866], ["O", 0.323, 0.0135, 0.4348], ["O", 0.3908, 0.3421, 0.4892], ["Ti", 0.0581, 0.6104, 0.6862], ["O", 0.193, 0.4558, 0.1083], ["Y", 0.0049, 0.3889, 0.243], ["O", 0.898, 0.9414, 0.1912], ["Ti", 0.7906, 0.556, 0.3606], ["O", 0.9565, 0.1773, 0.3197], ["Ti", 0.0002, 0.9468, 0.6059], ["Y", 0.3597, 0.364, 0.194], ["Y", 0.5821, 0.3418, 0.4249], ["Y", 0.03, 0.7228, 0.4104], ["O", 0.9887, 0.5835, 0.1251], ["Ti", 0.8064, 0.099, 0.3837], ["O", 0.8885, 0.0831, 0.9993], ["O", 0.3489, 0.4509, 0.7573], ["Y", 0.8584, 0.5753, 0.9882], ["Y", 0.6297, 0.7568, 0.5147], ["Ti", 0.7602, 0.8415, 0.2554], ["Y", 0.2133, 0.4185, 0.4869], ["O", 0.7671, 0.4233, 0.2713], ["O", 0.514, 0.1408, 0.4352], ["O", 0.8171, 0.3888, 0.6508], ["O", 0.6545, 0.6679, 0.2935], ["O", 0.98, 0.2121, 0.66], ["O", 0.1802, 0.6238, 0.7829], ["O", 0.6136, 0.8828, 0.1762], ["O", 0.5069, 0.6838, 0.084], ["O", 0.4169, 0.5427, 0.2919], ["O", 0.4555, 0.8033, 0.375], ["Y", 0.2969, 0.8159, 0.5106], ["Ti", 0.6475, 0.8067, 0.0284], ["O", 0.6798, 0.5217, 0.4831], ["O", 0.5519, 0.3122, 0.2325], ["Y", 0.1635, 0.828, 0.8474], ["O", 0.6841, 0.4646, 0.0445], ["O", 0.6947, 0.9439, 0.3727], ["O", 0.3566, 0.8926, 0.1411], ["O", 0.695, 0.6783, 0.9186], ["O", 0.0929, 0.156, 0.1432], ["O", 0.6443, 0.2028, 0.0303], ["O", 0.1145, 0.9744, 0.7093], ["O", 0.8784, 0.9899, 0.7342], ["O", 0.3237, 0.8165, 0.6986], ["O", 0.3191, 0.9315, 0.9109], ["O", 0.8032, 0.7555, 0.101], ["O", 0.6047, 0.4535, 0.8169], ["O", 0.4585, 0.6526, 0.59], ["O", 0.5341, 0.8906, 0.9446], ["O", 0.8271, 0.232, 0.8344], ["O", 0.2337, 0.7099, 0.006], ["Ti", 0.3854, 0.8066, 0.0138], ["Ti", 0.366, 0.1616, 0.5273], ["O", 0.6166, 0.115, 0.803], ["O", 0.7574, 0.9261, 0.9407], ["O", 0.7214, 0.6498, 0.6543], ["O", 0.1998, 0.2045, 0.518], ["Ti", 0.9112, 0.8945, 0.0193], ["O", 0.8781, 0.0221, 0.5123], ["Ti", 0.6967, 0.3119, 0.1473], ["Ti", 0.9565, 0.3578, 0.7367], ["Y", 0.7851, 0.7975, 0.7632], ["Ti", 0.5575, 0.5357, 0.952], ["O", 0.8939, 0.3143, 0.1012], ["O", 0.9521, 0.7717, 0.9088], ["O", 0.6343, 0.8873, 0.6571], ["O", 0.7558, 0.1532, 0.2274], ["Ti", 0.7261, 0.1195, 0.9204], ["O", 0.167, 0.6472, 0.5316], ["O", 0.8352, 0.7403, 0.3762], ["Y", 0.4805, 0.0181, 0.293], ["Y", 0.7744, 0.1633, 0.6486], ["O", 0.9354, 0.5445, 0.798]]}, "run_times": ["r²SCAN and HSE06 on the channel's crystal in our DFT code (8 atoms): 44 s on 16 vCPUs (Intel Xeon).", "melt, quench and vibrations of the glass with PET-MAD, 6 runs (99 atoms): 2,020 to 2,360 s each on 4 vCPUs (AMD EPYC).", "r²SCAN relaxation of the glass in our DFT code, 6 runs (99 atoms): 101 to 805 s each on 16 vCPUs (AMD EPYC, Intel Xeon).", "levels of the glass in our DFT code, once with HSE06 and twice with dielectric-dependent PBE0, 6 runs (99 atoms): 215 to 1,195 s each on 16 vCPUs (AMD EPYC, Intel Xeon).", "melt and quench of the insulator on the channel with PET-MAD, 10 runs (225 atoms): 624 to 1,137 s each on 16 vCPUs (AMD EPYC, Intel Xeon).", "r²SCAN relaxation of the stack in our DFT code, 10 runs (225 atoms): 252 to 705 s each on 16 vCPUs (AMD EPYC, Intel Xeon)."]}